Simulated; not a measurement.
{"formula": "Co2HfAl", "space_group": "Fm-3m", "property": "optical response and colour of a metal", "method": {"name": "r²SCAN", "program": "dft", "known_error": "In our tests on 21 metals, its reflectance near 633 nm missed the measured one by 4 percentage points in the median, but by 19 to 28 in copper, TiN and AuAl₂, and in an earlier test by 38 in VN."}, "notes": ["The spectrum is that of independent particles, without local fields or spin–orbit coupling. The free electrons' damping isn't calculated, but taken as 0.1 eV. The transitions between bands are smeared by 0.1 eV, and their lifetimes, which would smooth peaks and dips, are left out.", "A reflectance is a flat surface's at normal incidence, and the colour is that of its mirror reflection in daylight. They and ε are means over polarisations. The film is free-standing and has that mean ε, and the sunlight is AM1.5G. The sphere is far smaller than the wavelength, and a value for a range is a mean over photon energy. The dip is the lowest clear local minimum from 390 to 750 nm, and its place is only rough.", "These are the figures of the magnetic order that is given, and can change much with that order. The plasma energy and colour can be far off if the moments are false. Its magnetic order, with its orbitals, has less symmetry than the structure, and so adds to any difference between polarisations. Domains, or warmth, would average that part out.", "The lowest plasmon is taken as the first energy at which ε₁ rises through zero with an ε₂ under 2, or under 5 if that zero is sharp. The strongest peak of energy loss can lie far higher. Over 8 eV ε₁ often grazes zero, so the plasmon can be many eV wide, and another zero could have counted. Its energy hasn't been tested against measurement.", "The remaining notes are on the crystal's structure and ground state.", "r²SCAN can give a metal moments that are too large, or that the real one lacks, and can choose the wrong order."], "caution": "The crystal's structure or ground state is in some doubt; see the notes after the results.", "values": {"unscreened_plasma_energy_of_free_electrons_eV": 4.0, "polarisation_of_plasmon_and_onset": "in the direction in which the crystal conducts best", "lowest_plasmon_eV": 16.87, "interband_onset_eV": null, "reflectance_percent": {"450 nm": 47, "550 nm": 43, "633 nm": 46, "650 nm": 46}, "permittivity_at_633_nm": {"ε1": 9.1, "ε2": 18}, "dip_in_reflectance": {"wavelength_nm": 550, "reflectance_percent": 43}, "interband_ε2": {"0.5 eV": 12, "0.75 eV": 12, "1 eV": 10, "1.25 eV": 10, "1.5 eV": 14, "2 eV": 17, "3 eV": 15, "5 eV": 14}, "colour_CIELAB": {"L*": 72, "a*": 2, "b*": -3, "C*": 4}, "sunlight_absorbed_by_an_opaque_piece_percent": 52, "daylight_through_a_10_nm_film_percent": 27, "width_of_hyperbolic_range_eV": null, "absorption_of_a_small_sphere_in_water_um2_per_um3": {"400 to 700 nm": 11, "700 to 1350 nm": 6.0}, "mean_interband_ε2_from_800_to_2500_nm": 11}, "structure": {"cell": {"a": 6.029}, "sites": [["Co", "8c", 0.25, 0.25, 0.25], ["Hf", "4a", 0, 0, 0], ["Al", "4b", 0.5, 0.5, 0.5]], "relaxed_in": "r²SCAN", "starting_structure": "a calculated one from the Materials Project"}, "ground_state": {"method": "r²SCAN", "program": "dft", "energy_above_hull_meV_per_atom": 0, "magnetic_order": "antiferromagnetic"}, "notes_on_the_results": {"notes": ["The free electrons' plasma energy is 4.00 eV (4.8 along a, 4.8 along b and 1.3 along c). The plasmon is given for light polarised in the direction in which the crystal conducts best. That polarisation's ε₁ first rises through zero at 1.19 eV, but with an ε₂ of 11 that is too damped to count as a plasmon. The lowest zero that is sharp, or has little loss, is the plasmon at 16.87 eV.", "Up to 8 eV, the mean ε₂ of the transitions between bands has local peaks of 19 at 1.8 eV, 19 at 2.6 eV and 16 at 4.5 eV. For light polarised in the direction in which the crystal conducts best, the ε₂ of the transitions between bands is already over 1 at 0.3 eV, the lowest energy that is looked at, so no onset is given. A clear window, in which it stays under 1 just above the plasmon, is looked for only where the plasmon lies under 5 eV.", "At 633 nm, by axis, ε is 7.5 + 14i along a, 7.5 + 14i along b and 12 + 26i along c. Depending on the polarisation, the reflectance runs from 42 to 54%, a contrast of 12 points.", "Between 0.5 and 5 eV, a small sphere of it in water absorbs with its most prominent peak at 1.16 eV, where its cross-section for each volume is 7.6 μm² per μm³ and ε is −1.0 + 11i for the polarisation that absorbs most. By 5 eV that cross-section has risen further, to 39. The sphere's plasmon needs ε₁ near −3.5 and a small ε₂.", "From 0.3 eV, the lowest energy that is looked at, to 0.73 eV the crystal is hyperbolic: ε₁ is negative for one polarisation and positive for another, and in both larger in size than ε₂. The loss matters least at 0.41 eV, where ε is −103 + 48i along a and 19 + 8.8i along c. Its upper end is set by the negative ε₁, where ε is −20 + 20i along a.", "The order of its spins splits polarisations that the structure makes alike, so its contrast between polarisations and any hyperbolic range may owe something to that order, and aren't given as values.", "The remaining notes are on the crystal's structure and ground state.", "In its magnetic order, a distortion strains the crystal by up to 2.1%, which is averaged out in the structure that is given."]}, "run_times": {"this_property": ["r²SCAN single point with independent-particle optics (8 atoms, 768 k-points, 65 empty bands, spin-polarised): 52 min on 4 vCPUs (Intel Xeon)."]}}